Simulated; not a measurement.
{"formula": "SiC", "space_group": "F-43m", "property": "the elastic constants, and the bulk, shear and Young's moduli", "method": {"name": "small strains, starting from the crystal as relaxed in OFR2", "program": "VASP 6.6.1", "run_in": "OFR2", "as_run": ["VASP strained the relaxed crystal, in OFR2."], "in_general": "The cell is strained slightly along each independent direction, its atoms are relaxed, and the elastic constants are read from the stresses, in the ground state's own method and magnetic order. The moduli are Hill's means for a dense polycrystal at 0 K. They say how a perfect crystal gives at first, and nothing of when it yields or breaks. Our DFT code, VASP or ABINIT gives the forces and stresses, and our own scripts fit the constants to them. Outside our DFT code they also relax the atoms, and they correct VASP's stress for its cutoff."}, "notes": ["VASP strained the relaxed crystal, in OFR2."], "structure": {"cell": {"a": 4.37}, "sites": [["Si", "4a", 0, 0, 0], ["C", "4c", 0.25, 0.25, 0.25]], "relaxed_in": "OFR2", "starting_structure": "a measured one from the Crystallography Open Database"}, "values": {"bulk_modulus_in_GPa": 216, "shear_modulus_in_GPa": 189, "Young's_modulus_in_GPa": 439}, "notes_on_the_results": {"notes": ["Elastic constants in GPa (atoms relaxed under strains of about 1%): C₁₁ = 389, C₁₂ = 129, C₄₄ = 243.", "A polycrystal, by Hill's mean: bulk modulus 216 GPa, shear modulus 189 GPa, Young's modulus 439 GPa, Poisson's ratio 0.16."]}, "run_times": {"this_calculation": ["The learned potential PET-OMat, finite-difference Hessian to precondition DFT's relaxation, 2 runs (2 atoms): 10 to 11 s each on 4 vCPUs (AMD EPYC).", "VASP, OFR2 relaxation in a fixed cell for the elastic constants, 2 runs (2 atoms, 10×10×10 k-mesh): 25 s (2 steps) and 39 s (3 steps) on 4 vCPUs.", "Together these used 5.7 vCPU-minutes."]}}